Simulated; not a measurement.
{"subject": "Segregation of S in place of Ir to the metastable form of the coincidence interface of IrAl(110) with O-terminated α-quartz SiO2(0001)", "series": ["Guests in place of Ir at the metastable form of the coincidence interface of IrAl(110) with O-terminated α-quartz SiO2(0001), in which the guest changes", "S in place of Ir at the interfaces of IrAl (CsCl type), in which the other material or the faces that meet changes"], "method": "Plane-wave PAW r²SCAN, at a cutoff of 570 eV, with no spin–orbit coupling, zero-point energy or entropy. The periodic cell has 228 sites and one guest for every 1.27 nm² of the interface, 8.5 Å from its images. Its size is fixed, and its second interface, whose atoms are held, is 12.9 Å away across the IrAl. The learned potential PET-MAD proposed forms at the interface from 173 starts. r²SCAN relaxed 25 of those forms, mostly the likeliest to be lowest. The perfect crystal, in a cell of 128 sites, was searched likewise. Throughout, the perfect crystal included, the guest replaces one Ir atom. It may prefer another sort of site, which isn't compared here. A guest beside a vacancy wasn't tried, and a large one may lie lower there. Nor was it tried on the sites of the SiO2 or inside that, where it may lie lower. Relaxations ran to 0.015 eV/Å, looser than the program's default, on 3 k-points with a Gaussian smearing of 0.25 eV. Each energy is a single point on 19 k-points, at a smearing of 0.15 eV, with a search for lower electronic states, extrapolated to no smearing. In those the program solves a few k-points and interpolates to the rest, which isn't its default, and the search's trials take a coarser mesh. The other cells' meshes are about as dense. The other methods are such single points on r²SCAN's lowest structures, scaled to their own volume of IrAl: PBEsol (510 eV, lengths × 0.9984) and RPBE (510 eV, lengths × 1.0128). Neighbours are an element's atoms up to 1.25 times as far as its nearest. A segregation energy is a form's energy less that of the guest's lowest form in the perfect crystal, so a negative one means that the interface binds it. The perfect crystal's lowest form was also relaxed in r²SCAN in a cell of 432 sites. That changes its lowest energy by -0.23 eV in r²SCAN, and the segregation energies count from there. PBEsol and RPBE take r²SCAN's change. Whether the guest would dissolve or precipitate isn't tested.", "known_errors": "In our tests on 6 cases at interfaces, twice the area moved the lowest segregation energy by 0.04 eV on average (8% of the mean size, and at most 0.11 eV), and the change in the work of separation by 0.07 eV on average (8% of the mean size, and at most 0.18 eV). Harder searches on other potentials found a form over 0.05 eV lower, in the bulk or at the interface, in none of 20 random cases, and on the faces in 4 of 20. None of those tests had a compound wire or SiO2. Perfect IrAl is barely stable against vacancies, and in r²SCAN slightly unstable. ", "lab_check": "Too few measurements could be compared to pass or fail our segregation energies at interfaces. Against the only one, a loosely measured enthalpy at Al's interface with Al₂O₃, r²SCAN bound the guest too weakly, by 57% of the measured size.", "clean_interface": {"method": "r²SCAN", "surface_cells_of_wire_and_partner": [10, 6], "angle_between_their_shortest_lattice_vectors_deg": 0.0, "wire_strain_percent": 0, "partner_principal_strains_percent": [1.4, -0.6], "wire_thickness_A": 12.9, "partner_thickness_A": 11.5, "wire_atoms_in_a_full_layer": 20, "wire_atoms_added_at_the_interface": 6, "wires_outer_layers": [{"atoms": 6, "spacing_from_the_partners_first_layer_A": 0.52}, {"atoms": 20, "spacing_from_the_partners_first_layer_A": 2.44}], "pairs_across_the_interface": {"Al-O": {"shortest_A": 1.7, "within_2.24_A": {"pairs_per_nm2": 13.4, "mean_A": 1.83}}, "Al-Si": {"shortest_A": 3.05}, "Ir-O": {"shortest_A": 2.27, "within_2.48_A": {"pairs_per_nm2": 0.8, "mean_A": 2.27}}, "Ir-Si": {"shortest_A": 3.68}}, "work_of_separation_J_m2": 6.34, "parted_face": "The faces keep the interface's own arrangement or number of atoms, so they aren't both perfect.", "work_of_adhesion_against_a_perfect_face_J_m2": 5.12, "work_of_parting_one_layer_within_the_wire_J_m2": 3.81, "bonds_that_the_partners_bare_face_formed_A": {"O-O": [1.61, 1.61, 1.61, 1.61, 1.62, 1.62]}, "partner": "Every layer of it has distorted, by 0.19 to 0.88 Å.", "found_by": "learned potentials' searches over translations and the number of the wire's formula units, with the lowest forms relaxed in r²SCAN. The orientation and termination were chosen, and the interface was kept sharp.", "antisites": "The clean interface already has Ir on sites of the crystal's Al (1.3 to 1.4 Å from the plane). Sites here are named by their atoms in the clean cell. So a guest or vacancy in such an atom's place is really on the other sublattice, and its binding includes that antisite's removal, while the other element in its place restores the crystal's order."}, "doubts": ["Some of these results are doubtful; see the notes after them."], "in_the_perfect_crystal": [{"form": "in place of Ir", "r²SCAN": {"site_without_the_guest": {"neighbours": "8 Al at a mean 2.59 Å and 6 Ir at a mean 2.99 Å", "Voronoi_volume_A3": 13.4}, "guest_off_that_site_A": 0.62, "guest_to_neighbours_A": {"Al": [2.35, 2.35, 2.35, 2.36, 2.9, 2.91, 2.91, 2.92], "Ir": [2.46]}, "guest_Voronoi_volume_A3": 13.2, "largest_move_of_the_host_A": 0.09, "guest_Bader_charge_e": -1.55}}], "at_the_interface": [{"form": "in place of Ir, 0.7 Å from the plane (the roomiest site)", "such_places_per_nm2": 0.79, "r²SCAN": {"site_without_the_guest": {"neighbours": "6 Ir at a mean 2.69 Å and 5 Al at a mean 2.94 Å", "Voronoi_volume_A3": 17.8}, "guest_off_that_site_A": 0.83, "guest_to_neighbours_A": {"Ir": [2.27, 2.43, 2.49], "Al": [2.85, 3.04, 3.31, 3.48], "O": [3.1, 3.49, 3.61, 3.8]}, "guest_Voronoi_volume_A3": 20.1, "largest_move_of_the_host_A": 0.46, "guest_Bader_charge_e": -0.44, "segregation_energy_eV": -4.85}}, {"form": "off its site, 0.6 Å from the plane, with one Ir site left empty 1.7 Å away", "such_places_per_nm2": 0.79, "r²SCAN": {"site_without_the_guest": {"neighbours": "1 O at a mean 2.27 Å, 5 Al at a mean 2.98 Å and 6 Ir at a mean 2.72 Å", "Voronoi_volume_A3": 15.5}, "guest_off_that_site_A": 1.73, "guest_to_neighbours_A": {"Al": [2.27, 2.65], "Ir": [2.35, 2.36], "O": [3.01, 3.17, 3.2, 3.75]}, "guest_Voronoi_volume_A3": 19.2, "largest_move_of_the_host_A": 1.1, "guest_Bader_charge_e": -0.95, "segregation_energy_eV": -4.79}}, {"form": "off its site, 0.1 Å from the plane, with one Ir site left empty 2.0 Å away", "such_places_per_nm2": 0.79, "r²SCAN": {"site_without_the_guest": {"neighbours": "6 Al at a mean 2.61 Å, 5 Ir at a mean 2.91 Å and 3 O at a mean 3.71 Å", "Voronoi_volume_A3": 16.1}, "guest_off_that_site_A": 2.05, "guest_to_neighbours_A": {"Ir": [2.14, 2.28], "Al": [2.82, 3.33, 3.46, 3.47]}, "guest_Voronoi_volume_A3": 21.1, "largest_move_of_the_host_A": 0.7, "guest_Bader_charge_e": -0.37, "segregation_energy_eV": -4.25}}, {"form": "off its site, 0.4 Å from the plane, with one Ir site left empty 1.9 Å away", "such_places_per_nm2": 0.79, "r²SCAN": {"site_without_the_guest": {"neighbours": "6 Al at a mean 2.57 Å and 5 Ir at a mean 2.90 Å", "Voronoi_volume_A3": 15.2}, "guest_off_that_site_A": 1.89, "guest_to_neighbours_A": {"Al": [2.31], "Ir": [2.32, 2.35], "O": [2.98, 3.21, 3.27, 3.38, 3.42]}, "guest_Voronoi_volume_A3": 19.5, "largest_move_of_the_host_A": 0.81, "guest_Bader_charge_e": -0.83, "segregation_energy_eV": -4.19}}, {"form": "off its site, 1.3 Å from the plane, with one Ir site left empty 1.9 Å away", "such_places_per_nm2": 0.79, "r²SCAN": {"site_without_the_guest": {"neighbours": "7 Al at a mean 2.67 Å, 5 Ir at a mean 2.98 Å and 4 O at a mean 3.62 Å", "Voronoi_volume_A3": 15.2}, "guest_off_that_site_A": 1.94, "guest_to_neighbours_A": {"Al": [2.26, 2.34], "Ir": [2.33, 2.36], "O": [3.01, 3.28, 3.44]}, "guest_Voronoi_volume_A3": 18.4, "largest_move_of_the_host_A": 0.94, "guest_Bader_charge_e": -1.07, "segregation_energy_eV": -4.09}}, {"form": "off its site, on the plane, with one Ir site (the tightest) left empty 2.2 Å away", "such_places_per_nm2": 0.79, "r²SCAN": {"site_without_the_guest": {"neighbours": "6 Al at a mean 2.54 Å, 5 Ir at a mean 2.91 Å and 3 O at a mean 3.63 Å", "Voronoi_volume_A3": 14.6}, "guest_off_that_site_A": 2.16, "guest_to_neighbours_A": {"Al": [2.25, 2.43, 2.68], "Ir": [2.4], "O": [3.02, 3.05, 3.11, 3.16, 3.23, 3.59]}, "guest_Voronoi_volume_A3": 18.2, "largest_move_of_the_host_A": 0.28, "guest_Bader_charge_e": -1.28, "segregation_energy_eV": -4.0}}, {"form": "in place of Ir, 1.0 Å from the plane", "such_places_per_nm2": 0.79, "r²SCAN": {"site_without_the_guest": {"neighbours": "5 Al at a mean 2.81 Å, 6 Ir at a mean 2.73 Å and 3 O at a mean 3.49 Å", "Voronoi_volume_A3": 15.0}, "guest_off_that_site_A": 1.03, "guest_to_neighbours_A": {"Ir": [2.27, 2.28, 2.78], "Al": [2.44, 2.5, 2.99], "O": [2.97, 3.04, 3.12]}, "guest_Voronoi_volume_A3": 16.3, "largest_move_of_the_host_A": 0.56, "guest_Bader_charge_e": -0.92, "segregation_energy_eV": -3.98}}, {"form": "off its site, 0.3 Å from the plane, with one Ir site left empty 1.8 Å away", "such_places_per_nm2": 0.79, "r²SCAN": {"site_without_the_guest": {"neighbours": "6 Al at a mean 2.58 Å, 5 Ir at a mean 2.89 Å and 3 O at a mean 3.72 Å", "Voronoi_volume_A3": 15.3}, "guest_off_that_site_A": 1.8, "guest_to_neighbours_A": {"Ir": [2.29, 2.4], "Al": [2.34, 2.53], "O": [2.95, 3.03, 3.19, 3.38, 3.57]}, "guest_Voronoi_volume_A3": 17.9, "largest_move_of_the_host_A": 0.38, "guest_Bader_charge_e": -1.03, "segregation_energy_eV": -3.94}}, {"form": "off its site, on the plane, with one Ir site left empty 2.1 Å away", "such_places_per_nm2": 0.79, "r²SCAN": {"site_without_the_guest": {"neighbours": "5 Al at a mean 2.60 Å, 6 Ir at a mean 2.86 Å and 3 O at a mean 3.60 Å", "Voronoi_volume_A3": 15.1}, "guest_off_that_site_A": 2.14, "guest_to_neighbours_A": {"Ir": [2.16, 2.26], "Al": [2.57, 3.16], "O": [2.93, 3.02, 3.08, 3.31, 3.36]}, "guest_Voronoi_volume_A3": 18.8, "largest_move_of_the_host_A": 0.32, "guest_Bader_charge_e": -0.51, "segregation_energy_eV": -3.94}}, {"form": "off its site, 1.3 Å from the plane, with one Ir site left empty 1.9 Å away", "such_places_per_nm2": 0.79, "r²SCAN": {"site_without_the_guest": {"neighbours": "6 Al at a mean 2.57 Å and 5 Ir at a mean 2.94 Å", "Voronoi_volume_A3": 14.9}, "guest_off_that_site_A": 1.92, "guest_to_neighbours_A": {"Al": [2.29, 2.36], "Ir": [2.32, 2.36], "O": [3.06, 3.21, 3.32]}, "guest_Voronoi_volume_A3": 17.6, "largest_move_of_the_host_A": 0.81, "guest_Bader_charge_e": -1.03, "segregation_energy_eV": -3.74}}, {"form": "in place of Ir, 0.7 Å from the plane", "such_places_per_nm2": 0.79, "r²SCAN": {"site_without_the_guest": {"neighbours": "6 Al at a mean 2.72 Å, 6 Ir at a mean 2.88 Å and 3 O at a mean 3.78 Å", "Voronoi_volume_A3": 15.4}, "guest_off_that_site_A": 1.12, "guest_to_neighbours_A": {"Ir": [2.22, 2.26, 2.52], "Al": [2.45, 2.7], "O": [2.94, 3.21, 3.53]}, "guest_Voronoi_volume_A3": 16.8, "largest_move_of_the_host_A": 1.0, "guest_Bader_charge_e": -0.67, "segregation_energy_eV": -3.48}}, {"form": "off its site, on the plane, with one Ir site left empty 2.2 Å away", "such_places_per_nm2": 0.79, "r²SCAN": {"site_without_the_guest": {"neighbours": "6 Al at a mean 2.53 Å and 5 Ir at a mean 2.91 Å", "Voronoi_volume_A3": 14.8}, "guest_off_that_site_A": 2.18, "guest_to_neighbours_A": {"Al": [2.25, 2.45, 2.73], "Ir": [2.46], "O": [3.06, 3.23, 3.27, 3.32, 3.33, 3.58, 3.67]}, "guest_Voronoi_volume_A3": 19.3, "largest_move_of_the_host_A": 0.38, "guest_Bader_charge_e": -1.25, "segregation_energy_eV": -3.48}}, {"form": "off its site, 0.5 Å from the plane, with one Ir site left empty 1.5 Å away", "such_places_per_nm2": 0.79, "r²SCAN": {"site_without_the_guest": {"neighbours": "6 Al at a mean 2.56 Å, 5 Ir at a mean 2.91 Å and 3 O at a mean 3.74 Å", "Voronoi_volume_A3": 15.4}, "guest_off_that_site_A": 1.52, "guest_to_neighbours_A": {"Al": [2.31, 2.68], "Ir": [2.5, 2.52], "O": [3.02, 3.2, 3.33, 3.68, 3.75]}, "guest_Voronoi_volume_A3": 20.4, "largest_move_of_the_host_A": 0.72, "guest_Bader_charge_e": -0.95, "segregation_energy_eV": -3.3}}], "lowest_form": {"segregation_energy_eV": {"r²SCAN": -4.85, "PBEsol": -4.26, "RPBE": -4.11}, "agreement": "The methods agree on the sign. In r²SCAN, PBEsol and RPBE the interface binds the guest. They span 0.74 eV, or 15% of the largest."}, "cohesion": {"method": "The cell is parted between its two materials by 13 Å of vacuum, with a dipole correction, and relaxed. The change in the work of separation is the guest's energy on the faces less that in its lowest form at the interface (Rice and Wang's measure), so a positive one strengthens it and a negative one embrittles it. This is ideal brittle parting, with no plasticity, and it matters only as far as the guest gathers there. r²SCAN relaxed 13 of the potential's forms on the faces. The two materials stay joined at the cell's second interface.", "lab_check": "This sort missed its lab check, of the sign of a guest's effect on adhesion. With the guest in the lowest form that counted on either face, r²SCAN (in some cases r²SCAN+rVV10) had the right sign in 12 of 13 cases where it lowers a measured adhesion, and in 6 of 11 where it raises one (3 of 11 before we found values on oxides' faces unsound, and stopped counting them). With the guest kept on the wire's face those were 9 of 13 and 9 of 11. Most of the measurements are loose, and a bare face can be far more reactive than a real one.", "doubts": ["The bare oxygen-rich face is far more reactive than a real one, and the lowest way of pairing its oxygens wasn't searched for.", "Some of these results are doubtful; see the notes after them."], "with_the_guest_on_the_face_of_the_wire": {"form": "in place of Ir, in the outermost plane of the face of IrAl", "r²SCAN": {"site_without_the_guest": {"neighbours": "2 Al at a mean 2.39 Å and 3 Ir at a mean 2.71 Å"}, "guest_off_that_site_A": 1.34, "guest_to_neighbours_A": {"Ir": [2.31, 2.38], "Al": [2.47]}, "largest_move_of_the_host_A": 0.29, "guest_Bader_charge_e": -0.62, "change_in_work_function_eV": 0.11, "segregation_energy_eV": -6.41}, "change_in_work_of_separation_eV_per_guest": {"r²SCAN": -1.56, "PBEsol": -1.82, "RPBE": -1.52}, "at_this_coverage": {"r²SCAN": {"J_m2": -0.2, "percent_of_the_clean_work": -3.1}}, "agreement": "The methods agree on the sign. In r²SCAN, PBEsol and RPBE it lowers the work of this parting, which may not be the easiest. They span 0.30 eV, or 16% of the largest."}, "with_the_guest_on_the_face_of_the_other_material": "No value is given. That parting may be the easier one.", "notes_on_the_results": {"doubts": ["Relaxed again without the guest, the host of the form on the IrAl ends in another form, 2.16 eV below the clean parted cell in r²SCAN. The guest's energies there count from that host. If it takes that form only once the guest has gone, they're too high by as much.", "In r²SCAN, on the faces, the cell without the guest is magnetic, which may be an artefact.", "The clean IrAl parts more easily within itself, so this isn't where the joint would break, and its own atoms may also gain by staying on the other face.", "So its faces are metastable, and the value of a guest that disturbs them is unsure by up to about 3.0 eV."]}}, "structure": {"about": "The lowest form at the interface, relaxed in r²SCAN, in Å, from the guest outwards. The interface is normal to z.", "cell": [[0.0, 8.467, 0.0], [-14.968, 0.0, 0.0], [-0.596, -0.987, 24.381]], "atoms": "S 0.00 0.00 0.00; Ir -1.13 1.73 -0.95; Ir -0.99 -2.10 -0.72; Ir 1.70 1.56 -0.94; Al -2.84 -0.22 -0.06; Al 1.03 -2.59 1.20; O -2.56 0.39 1.69; Ir -1.11 -0.36 -2.98; Al 3.25 -0.52 -0.29; Ir 1.99 -2.61 -0.96; Al 0.37 1.72 -3.01; O 1.52 -1.76 2.60; Ir 1.89 -0.44 -3.03; O 3.24 0.00 1.60; Al -2.52 2.35 1.39; O -1.23 2.52 2.57; Al 0.36 -2.50 -2.86; Si 2.49 -0.56 2.98; Al 0.17 3.90 -0.39; O 1.66 0.67 3.59; Si -2.71 -0.53 3.07; Al -2.66 1.73 -2.90; O -1.40 -0.95 3.96; Al 3.99 1.58 1.25; O 0.55 4.17 1.54; Al -2.56 -2.47 -2.82; Ir -4.21 1.79 -0.76; O -3.36 -1.91 2.59; Si -0.17 3.63 2.95; Ir -2.46 4.00 -0.57; Al 3.29 1.69 -2.95; Al -3.26 -3.15 1.38; Ir -4.10 -2.33 -0.85; Ir -1.12 3.85 -2.97; O -0.87 -3.50 3.55; Al 0.37 -0.40 -5.03; Ir -4.13 -0.35 -2.94; Ir 4.76 1.64 -0.96; Al 3.40 3.80 -0.81; O 0.96 3.13 4.01; Ir 1.86 3.80 -2.99; Al 3.38 -2.53 -3.03; Si 1.53 1.80 4.74; Si -0.96 -2.35 4.69; O -3.61 0.44 4.00; Ir -1.13 1.73 -5.08; Ir 4.85 -2.43 -0.96; O 3.65 -0.99 4.01; O 4.22 2.55 2.61; Al -2.62 -0.38 -4.98; Ir 1.86 1.71 -5.11; Ir 4.84 -0.39 -3.03; O -3.64 3.79 2.28; Ir -1.11 -2.50 -5.05; Al -5.79 -0.51 -0.15; O 0.47 -2.14 5.41; Ir 1.86 -2.53 -5.09; O 0.50 1.30 5.89; Al 3.35 -0.40 -5.07; Al -5.89 1.72 1.18; O -2.07 1.80 5.67; Al 0.37 3.85 -5.05; Ir -4.10 3.88 -2.95; Al 6.32 -0.34 -0.83; O -6.16 -0.02 1.68; Si -3.56 1.55 5.17; O 2.97 2.05 5.42; Al -5.60 1.75 -2.91; O 4.39 -3.45 3.51; Si 4.14 -2.38 4.69; Ir -4.11 1.75 -5.06; Al -5.58 -2.47 -2.94; O -2.02 -2.84 5.83; Al -2.61 3.86 -5.02; Ir 4.88 3.82 -2.96; Si -4.87 3.57 3.35; Al -5.62 3.97 -0.78; O -4.18 2.96 4.67; Si -0.87 1.49 6.71; O -5.90 2.58 2.64; Ir -4.10 -2.50 -5.04; Al 6.42 -2.63 1.06; O 2.99 -2.93 5.68; Si 5.23 3.74 2.98; Si 1.59 -2.69 6.44; Al 3.35 3.83 -5.05; Al 6.34 1.71 -2.98; Ir -1.13 -0.37 -7.14; Ir 4.85 1.72 -5.10; O 6.72 -1.55 2.35; Ir -7.13 1.71 -0.94; Ir 6.31 3.83 -0.57; Ir 1.87 -0.41 -7.17; Al 0.38 1.74 -7.21; Al 6.34 -2.48 -2.97; Ir 4.86 -2.52 -5.11; O -4.50 -2.12 5.63; Al -5.59 -0.38 -5.02; Ir -7.14 -2.44 -0.97; O -5.63 -3.53 3.71; O 6.10 -4.25 1.69; O -6.34 -1.03 4.14; Al 0.36 -2.50 -7.21; O -1.24 0.16 7.54; Ir -7.10 -0.37 -2.99; Si 4.12 1.46 6.40; O 6.93 0.82 3.43; Si -7.21 -0.47 2.90; Al -2.63 1.74 -7.20; O -4.52 1.05 6.36; Si -3.39 -2.65 6.66; O 3.70 0.02 7.01; Si -5.87 -2.40 4.84; O 1.75 -1.60 7.62; O 5.52 1.25 5.63; Al -2.60 -2.49 -7.16; O 5.51 -2.12 5.50; Al 6.36 -0.39 -5.04; Al 3.35 1.73 -7.23; O 6.26 3.27 4.14; Ir -1.12 3.85 -7.15; Ir -4.10 -0.38 -7.12; O -0.76 2.72 7.75; O 1.16 -4.10 7.09; Al 3.37 -2.51 -7.22; Ir 1.87 3.85 -7.18; Si 6.70 1.82 4.68; Al -5.61 3.85 -5.00; O -3.23 -1.54 7.81; Ir -7.16 3.86 -2.94; Ir 4.86 -0.38 -7.17; Si 2.78 -0.52 8.23; Si -2.29 -0.48 8.58; Ir -7.11 1.73 -5.07; Al 6.36 3.84 -5.05; O -6.89 1.99 5.52; Ir -7.10 -2.51 -5.07; Ir -4.12 3.86 -7.13; O 2.00 0.73 8.86; O 4.30 2.49 7.64; Si 0.30 3.80 8.33; Si -6.01 1.52 6.78; Al 0.36 -0.38 -9.24; O -3.89 -4.01 7.39; Al -5.61 1.74 -7.17; Al -5.61 -2.49 -7.17; Ir 4.86 3.83 -7.17; Ir -1.14 1.76 -9.25; O -6.97 -2.88 5.92; Ir 1.89 1.72 -9.27; O -0.50 -3.44 9.00; Ir -1.11 -2.51 -9.26; Al -2.60 -0.39 -9.30; Si 6.55 -2.71 6.59; Al 6.36 1.73 -7.20; O -3.28 0.64 9.21; Ir 1.87 -2.51 -9.29; Al 6.35 -2.50 -7.20; Al 3.37 -0.40 -9.37; O -1.55 -1.22 9.79; O 1.23 3.10 9.44; O -6.71 0.25 7.44; Ir -7.11 -0.39 -7.14; Al 0.40 3.82 -9.36; O 3.65 -1.19 9.40; O -5.88 2.74 7.83; O 6.08 -4.16 7.12; Si 1.38 1.61 10.05; Ir -4.12 1.73 -9.25; Al -2.63 3.87 -9.22; Ir -4.10 -2.48 -9.20; O 6.60 -1.72 7.87; Si 5.15 3.69 8.28; O 4.19 -3.66 8.90; Si -4.88 3.82 8.49; O 0.00 0.98 10.54; Ir 4.86 1.71 -9.30; Al 3.40 3.84 -9.32; Si -1.14 -2.70 10.27; Ir 4.86 -2.50 -9.27; Ir -7.11 3.85 -7.14; Al -5.61 -0.37 -9.22; O -3.99 3.10 9.65; Si -3.55 1.74 10.35; Si 3.86 -2.63 10.11; O 6.37 0.52 9.27; Al 6.38 -0.41 -9.28; Ir -1.06 -0.18 -11.23; Ir 1.72 -0.18 -11.25; O -5.83 -3.54 9.18; Si -7.58 -0.50 8.56; Al -5.60 3.83 -9.25; O -2.37 -3.53 10.87; O 6.10 3.13 9.48; O 2.62 -3.13 10.97; Al 0.40 -2.62 -11.42; O -6.54 -1.05 9.69; O 2.33 1.70 11.38; Ir -7.11 1.74 -9.23; O -2.31 1.68 11.45; O -0.12 -2.52 11.55; Al 6.38 3.85 -9.27; Ir -7.11 -2.50 -9.25; Al -2.71 1.73 -11.49; Ir -4.18 -0.26 -11.23; Ir -1.26 4.01 -11.24; Ir 1.98 3.92 -11.30; Si 6.31 1.76 10.30; Al -0.59 0.94 12.16; Al 3.40 1.65 -11.61; Si -6.08 -2.44 10.33; Ir 4.97 -0.32 -11.30; O -4.72 -2.29 11.21; Al 3.31 -2.39 -11.68; O -4.67 1.28 11.47; O 5.12 -2.45 11.15; O 5.12 1.51 11.39; Ir -4.08 4.10 -11.21; Al -5.64 -2.46 -11.37; Ir 4.99 4.10 -11.26; Al -3.47 -3.28 12.19; Al 6.32 1.78 -11.46; Ir -7.02 -0.15 -11.23; Al -5.66 1.90 -12.03; O -7.28 1.85 11.18; O -7.19 -2.90 11.47; Ir -7.07 3.97 -11.23; Al 6.60 -2.40 -12.02"}, "notes_on_the_results": {"doubts": ["The clean interface is only metastable. ", "In r²SCAN, at the interface, the cell without the guest is magnetic, which may be an artefact."]}, "run_times": ["relaxations with the learned potential PET-MAD, which propose the guest's sites, 3 runs (128 to 228 atoms): 74 to 2,204 s each on 16 vCPUs (AMD EPYC, Intel Xeon).", "r²SCAN relaxation, 4 runs (128 atoms): 102 to 455 s each on 8 vCPUs (AMD EPYC, AMD EPYC 9755, Intel Xeon).", "r²SCAN single point, with a search for lower electronic states, in the DFT code, 3 runs (128 to 228 atoms): 34 to 249 s each on one H200.", "r²SCAN single point, with a search for lower electronic states, in the DFT code, 21 runs (128 to 432 atoms): 36 to 257 s each on one H100.", "PBEsol stresses of the perfect crystal, for its lattice, in the DFT code (2 atoms): 8 s on 16 vCPUs (AMD EPYC).", "PBEsol single point, with a search for lower electronic states, in the DFT code, 6 runs (128 to 228 atoms): 21 to 50 s each on one H100.", "PBEsol single point, with a search for lower electronic states, in the DFT code (128 atoms): 143 s on 16 vCPUs (AMD EPYC).", "RPBE stresses of the perfect crystal, for its lattice, in the DFT code (2 atoms): 8 s on 16 vCPUs (AMD EPYC).", "RPBE single point, with a search for lower electronic states, in the DFT code, 6 runs (128 to 228 atoms): 24 to 60 s each on one H100.", "RPBE single point, with a search for lower electronic states, in the DFT code, 3 runs (128 to 228 atoms): 27 to 86 s each on one H200.", "r²SCAN relaxation, 2 runs (228 atoms): 20 to 34 s each on one H200.", "r²SCAN relaxation, 71 runs (228 to 432 atoms): 17 to 57 s each on one H100.", "PBEsol single point, with a search for lower electronic states, in the DFT code, 2 runs (228 atoms): 28 to 55 s each on one H200.", "r²SCAN single point, with a search for lower electronic states, in the DFT code (128 atoms): 322 s on 16 vCPUs (AMD EPYC)."]}